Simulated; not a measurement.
{"formula": "GaAs", "space_group": "P4_2/mnm", "property": "band gap", "method": {"name": "HSE06, without phonons or spin–orbit coupling, but for the values that name the coupling", "program": "dft", "known_error": "In our tests on 150 semiconductors to which it gave 1 to 4 eV, HSE06 missed the measured gap by 0.3 eV on average, and was up to about 1 eV too narrow in ionic ones."}, "notes": ["In our tests on 16 gaps under 4 eV, HSE06 with the coupling was 0.2 eV narrower than measured on average, and it can be 1 eV narrower in an ionic crystal."], "structure": {"cell": {"a": 6.891, "c": 3.998}, "sites": [["Ga", "4f", 0.1755, 0.1755, 0], ["As", "4g", 0.1832, 0.8168, 0]], "relaxed_in": "r²SCAN+rVV10", "starting_structure": "a calculated one from the Alexandria database"}, "values": {"band_gap_eV": 1.36, "gap_type": "indirect", "valence_top_at": "Γ", "conduction_bottom_at": "A", "least_direct_gap_eV": 1.49, "least_direct_gap_at": "Γ", "band_gap_with_spin_orbit_eV": 1.26}, "measured": ["Measured on GaAs (zincblende, F-43m): band gap 1.43 eV.", "Measured on GaAs (phase not stated): band gap 1.42 eV (298 K, direct, intrinsic).", "Measured on GaAs (F-43m): band gap 1.42 eV (298 K, direct).", "Measured on GaAs (phase not stated): band gap 1.43 eV (low-temperature grown).", "Measured on GaAs (cubic, F-43m): band gap 1.35 eV."], "ground_state": {"method": "r²SCAN+rVV10", "program": "dft", "energy_above_hull_meV_per_atom": 94, "band_gap_eV": 0.98, "magnetic_order": "none"}, "notes_on_the_results": {"notes": ["The gap with spin–orbit coupling is HSE06's, less the 0.10 eV that the coupling takes from the gap in r²SCAN on this structure.", "The remaining notes are on the crystal's structure and ground state.", "The crystal lies 94 meV per atom above another structure of this formula, a measured one (COD 9008845) in space group F-43m."]}, "run_times": {"this_property": ["HSE06 single point with band energies (8 atoms, 108 k-points, bands at 2 k-points): 33 s on 16 vCPUs (AMD EPYC).", "r²SCAN single point, 2 runs (8 atoms): 7 s (48 k-points) and 11 s (192 k-points) on 4 vCPUs (AMD EPYC).", "r²SCAN single point with band energies, 3 runs (8 atoms, 48 k-points): from 6 s (bands at 6 k-points) to 12 s (bands at 53 k-points) on 4 vCPUs (AMD EPYC), summing to 26 s.", "r²SCAN+SOC single point with band energies (8 atoms, 48 k-points, with a search for the band edges over many further k-points): 10 s on 16 vCPUs (AMD EPYC).", "Together these used 14 vCPU-minutes.", "Of these, the runs added for a study of the band edges with spin–orbit coupling (methods run: r²SCAN, r²SCAN+SOC) used 5.6 vCPU-minutes.", "A calculation may also rest on runs that weren't added for it."]}}